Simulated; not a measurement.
{"formula": "IrPtZnGa", "space_group": "F-43m", "property": "optical response and colour of a metal", "method": {"name": "r²SCAN", "program": "dft", "known_error": "In our tests on 21 metals, its reflectance near 633 nm missed the measured one by 4 percentage points in the median, but by 19 to 28 in copper, TiN and AuAl₂, and in an earlier test by 38 in VN."}, "notes": ["The spectrum is that of independent particles, without local fields or spin–orbit coupling. The free electrons' damping isn't calculated, but taken as 0.1 eV. The transitions between bands are smeared by 0.1 eV, and their lifetimes, which would smooth peaks and dips, are left out.", "A reflectance is a flat surface's at normal incidence, and the colour is that of its mirror reflection in daylight. They and ε are means over polarisations. The film is free-standing and has that mean ε, and the sunlight is AM1.5G. The sphere is far smaller than the wavelength, and a value for a range is a mean over photon energy. The dip is the lowest clear local minimum from 390 to 750 nm, and its place is only rough.", "The lowest plasmon is taken as the first energy at which ε₁ rises through zero with an ε₂ under 2, or under 5 if that zero is sharp. The strongest peak of energy loss can lie far higher. Over 8 eV ε₁ often grazes zero, so the plasmon can be many eV wide, and another zero could have counted. Its energy hasn't been tested against measurement."], "structure": {"cell": {"a": 6.07}, "sites": [["Ir", "4a", 0, 0, 0], ["Pt", "4b", 0.5, 0.5, 0.5], ["Zn", "4c", 0.25, 0.25, 0.25], ["Ga", "4d", 0.75, 0.75, 0.75]], "relaxed_in": "r²SCAN", "starting_structure": "a calculated one from the Alexandria database"}, "values": {"unscreened_plasma_energy_of_free_electrons_eV": 5.75, "lowest_plasmon_eV": 19.79, "interband_onset_eV": null, "reflectance_percent": {"450 nm": 48, "550 nm": 48, "633 nm": 51, "650 nm": 52}, "permittivity_at_633_nm": {"ε1": -0.88, "ε2": 16}, "dip_in_reflectance": {"wavelength_nm": 400, "reflectance_percent": 33}, "interband_ε2": {"0.5 eV": 35, "0.75 eV": 27, "1 eV": 22, "1.25 eV": 20, "1.5 eV": 18, "2 eV": 16, "3 eV": 7.9, "5 eV": 6.0}, "plasmonic_quality_−ε1/ε2_at_633_nm": 0.05, "colour_CIELAB": {"L*": 76, "a*": 1, "b*": 2, "C*": 2}, "sunlight_absorbed_by_an_opaque_piece_percent": 42, "daylight_through_a_10_nm_film_percent": 29, "absorption_of_a_small_sphere_in_water_um2_per_um3": {"400 to 700 nm": 20, "700 to 1350 nm": 6.7}, "mean_interband_ε2_from_800_to_2500_nm": 24}, "ground_state": {"method": "r²SCAN", "program": "dft", "energy_above_hull_meV_per_atom": 85, "magnetic_order": "none"}, "notes_on_the_results": {"notes": ["The mean ε₁ first rises through zero at 2.25 eV, but with an ε₂ of 14 that is too damped to count as a plasmon. The lowest zero that is sharp, or has little loss, is the plasmon at 19.79 eV.", "Up to 8 eV, the mean ε₂ of the transitions between bands has local peaks of 13 at 3.6 eV and 9.9 at 6.5 eV. It is already over 1 at 0.3 eV, the lowest energy that is looked at, so no onset is given. A clear window, in which it stays under 1 just above the plasmon, is looked for only where the plasmon lies under 5 eV.", "Between 0.5 and 5 eV, a small sphere of it in water absorbs with its most prominent peak at 4.88 eV, where its cross-section for each volume is 58 μm² per μm³ and ε is 0.58 + 6.4i. The sphere's plasmon needs ε₁ near −3.5 and a small ε₂."]}, "run_times": {"this_property": ["r²SCAN single point with independent-particle optics (4 atoms, 1,024 k-points, 61 bands, k·p interpolation between the k-points): 39 s on 4 vCPUs (Intel Xeon)."]}}